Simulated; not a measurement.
{"material": "Zr₃Au on 4H-SiC(0001)", "family": "contacts to silicon carbide", "design": {"semiconductor": "4H-SiC", "face": "(0001)", "contact": "Zr3Au"}, "name": "Zr₃Au on 4H-SiC(0001)", "semiconductor": "4H-SiC", "semiconductor_face": "(0001)", "contact": "Zr3Au", "contact_structure": "relaxed from COD 1510331", "contact_space_group": "Pm-3n", "spin": "none, so any magnetic order is left out", "terminating_element": null, "segregated_element": null, "method": "Periodic cells of alternating semiconductor and contact, each with two interfaces and its own orientation of the contact, which takes the strain. The learned potential PET-MAD chose each cell's endings and arrangement. Our DFT code then relaxed all but the semiconductor's middle in r²SCAN (PAW, 480 eV). A barrier joins r²SCAN's Fermi level to the bulk's HSE06 band edges through the electrostatic potential in that middle, with spin–orbit coupling in the valence edge. It is the named face's, and the interface energy is the mean of that face's and the opposite one's. The interface energy is against the bulk semiconductor and the strained contact, whose strain energy is the learned potential's, at the chemical potentials given, and against the pure element for any added atoms. A relaxation has settled once its forces are under 0.12 eV/Å and the next step promises under 0.03 eV, or once they are under 0.35 eV/Å and two steps have gained under 0.03 eV.", "check_against_measurements": {"summary": "This method failed its comparison with measurements on such contacts. Against 8 published barriers of cleanly laid or reacted contacts on bare 6H-SiC, it was 0.39 eV off (root mean square), and 0.18 eV too high on average. Seven more, on oxygen-covered 3C-SiC, were 0.71 eV too low. Over all 15, the difference between two contacts was 0.51 eV off, which is worse than the 0.41 eV of predicting none, and had the right sign in only 12 of 23 pairs that differ by 0.2 eV or more. Most compounds, and interface energies, are unchecked. The calculated gaps are 0.11 to 0.14 eV under the measured ones in Hara's thesis (Kyoto University). So these values are this method's, and aren't known to be a real contact's.", "properties": {}}, "notes": ["with one cell, the barrier is that of the arrangement found, and another search could give a different one", "on this polar face the barrier is rough, as the potential's slope in the semiconductor's middle is followed in a straight line to the face", "every interface is clean and at 0 K; the search lets the outer 3 to 4 Å of each crystal mix, which for a reactive metal can take up most or all of the contact, as that may be only 11 Å thick", "the search is short and can miss the lowest arrangement, and the barriers have no image lowering or band bending", "the k-mesh is shifted to leave out the zone's centre, so states at a band's very edge aren't sampled; a negative barrier means that the Fermi level lies in the band, and its size is rough", "VASP supplied the band edges' small steps from the k-mesh to the true extrema, and the spin–orbit shift", "the search could add or remove outer atoms, so the element that meets the contact needn't be the one that usually ends this face"], "electron_barrier_eV": 1.13, "hole_barrier_eV": 2.01, "hse06_band_gap_eV": 3.14, "interface_energy_J_per_m2": 0.81, "values_are": "means over the cells", "cells_without_a_result": 0, "barrier_standard_error_eV": 0.27, "barrier_standard_error_is": "from the 0.27 eV by which such a contact's cells usually scatter", "chemical_potentials_against_the_elements_eV": {"Si": -0.36, "C": -0.36, "Zr": -0.26, "Au": -0.77}, "cells": [{"contact_face": "(210)", "contact_strains_percent": [-0.1, -3.3], "area_angstrom2": 65.5, "formula": "C72Au9Si73Zr31", "electron_barrier_eV": 1.13, "hole_barrier_eV": 2.01, "interface_energy_J_per_m2": 0.81, "rough_electron_barrier_at_the_opposite_face_eV": 0.96, "k_mesh": [6, 2, 1], "largest_force_eV_per_angstrom": 0.252, "relaxation_settled": true, "thickest_mixed_layer_angstrom": 0.0, "contact_atoms": 40, "contact_atoms_over_3.6_angstrom_from_the_semiconductors": 24, "structure_from_the_learned_potential": {"lattice_angstrom": [[0.0, 5.327, 0.0], [-12.303, 0.0, 0.0], [4.5, 2.148, 35.42]], "species": ["Zr", "Zr", "Zr", "Zr", "Au", "Au", "Au", "Zr", "Zr", "Zr", "Zr", "Zr", "Zr", "Zr", "Zr", "C", "C", "C", "C", "C", "C", "C", "C", "Si", "Si", "Si", "Si", "Si", "Si", "Si", "Si", "C", "C", "C", "C", "C", "C", "C", "C", "Si", "Si", "Si", "Si", "Si", "Si", "Si", "Si", "C", "C", "C", "C", "C", "C", "C", "C", "Si", "Si", "Si", "Si", "Si", "Si", "Si", "Si", "C", "C", "C", "C", "C", "C", "C", "C", "Si", "Si", "Si", "Si", "Si", "Si", "Si", "Si", "C", "C", "C", "C", "C", "C", "C", "C", "Si", "Si", "Si", "Si", "Si", "Si", "Si", "Si", "C", "C", "C", "C", "C", "C", "C", "C", "Si", "Si", "Si", "Si", "Si", "Si", "Si", "Si", "C", "C", "C", "C", "C", "C", "C", "C", "Si", "Si", "Si", "Si", "Si", "Si", "Si", "Si", "C", "C", "C", "C", "C", "C", "C", "C", "Si", "Si", "Si", "Si", "Si", "Si", "Si", "Si", "C", "C", "C", "C", "C", "C", "C", "C", "Si", "Si", "Si", "Si", "Si", "Si", "Si", "Si", "Si", "Zr", "Zr", "Zr", "Zr", "Zr", "Zr", "Au", "Au", "Zr", "Zr", "Zr", "Zr", "Zr", "Au", "Zr", "Au", "Zr", "Zr", "Zr", "Zr", "Au", "Zr", "Zr", "Au", "Zr"], "cartesian_positions_angstrom": [[-3.553, 1.904, -15.006], [-3.517, 4.627, -15.021], [-0.342, 0.514, -14.947], [-6.51, 0.518, -14.902], [-9.506, 0.477, -14.846], [-7.88, 3.121, -14.628], [-1.165, 3.157, -14.267], [-6.095, 3.515, -12.321], [-10.775, 0.924, -12.219], [-9.222, 3.616, -12.199], [-7.73, 0.919, -12.185], [-1.57, 0.841, -12.203], [-4.654, 0.8, -12.199], [-3.077, 3.504, -12.068], [-12.231, 3.58, -12.007], [-7.692, 2.674, -10.424], [-6.166, 5.318, -10.427], [-4.624, 2.647, -10.408], [-9.226, 0.015, -10.394], [-3.086, 5.311, -10.384], [-1.529, 2.649, -10.373], [-10.755, 2.673, -10.364], [-12.301, 0.012, -10.366], [-6.159, 1.778, -9.781], [-7.683, 4.436, -9.774], [-9.224, 1.786, -9.76], [-4.643, 4.424, -9.764], [-3.08, 1.753, -9.756], [-10.747, 4.459, -9.735], [-1.543, 4.441, -9.736], [-12.298, 1.766, -9.73], [-6.156, 1.769, -7.89], [-7.69, 4.436, -7.884], [-4.619, 4.434, -7.882], [-9.222, 1.775, -7.875], [-3.079, 1.772, -7.876], [-10.763, 4.443, -7.862], [-1.539, 4.438, -7.863], [-12.301, 1.777, -7.856], [-7.688, 0.883, -7.243], [-6.156, 3.545, -7.244], [-4.618, 0.884, -7.245], [-9.223, 3.549, -7.236], [-3.081, 3.548, -7.239], [-1.539, 0.888, -7.23], [-10.76, 0.891, -7.229], [-12.301, 3.552, -7.228], [-12.302, 3.553, -5.348], [-1.539, 0.887, -5.35], [-9.226, 3.551, -5.352], [-10.762, 0.89, -5.348], [-6.151, 3.548, -5.358], [-7.688, 0.884, -5.356], [-3.078, 3.551, -5.355], [-4.615, 0.887, -5.358], [-10.763, 4.44, -4.72], [-12.303, 1.776, -4.72], [-7.688, 4.437, -4.722], [-9.224, 1.776, -4.721], [-4.616, 4.439, -4.723], [-6.152, 1.773, -4.723], [-1.539, 4.438, -4.72], [-3.078, 1.775, -4.722], [-10.765, 4.44, -2.836], [-12.303, 1.776, -2.836], [-7.69, 4.44, -2.836], [-9.227, 1.776, -2.836], [-4.614, 4.44, -2.836], [-6.152, 1.776, -2.836], [-1.538, 4.44, -2.836], [-3.076, 1.776, -2.836], [-9.227, 5.327, -2.205], [-10.765, 2.664, -2.205], [-6.152, 5.327, -2.205], [-7.69, 2.664, -2.205], [-3.076, 5.327, -2.205], [-4.614, 2.664, -2.205], [0.0, 0.0, -2.205], [-1.538, 2.664, -2.205], [-9.227, 5.327, -0.312], [-10.765, 2.664, -0.312], [-6.152, 5.327, -0.312], [-7.69, 2.664, -0.312], [-3.076, 5.327, -0.312], [-4.614, 2.664, -0.312], [0.0, 0.0, -0.312], [-1.538, 2.664, -0.312], [-10.765, 4.44, 0.312], [-12.303, 1.776, 0.312], [-7.69, 4.44, 0.312], [-9.227, 1.776, 0.312], [-4.614, 4.44, 0.312], [-6.152, 1.776, 0.312], [-1.538, 4.44, 0.312], [-3.076, 1.776, 0.312], [-10.765, 4.44, 2.199], [-12.303, 1.776, 2.199], [-7.69, 4.44, 2.199], [-9.227, 1.776, 2.199], [-4.614, 4.44, 2.199], [-6.152, 1.776, 2.199], [-1.538, 4.44, 2.199], [-3.076, 1.776, 2.199], [-12.303, 3.552, 2.83], [-1.538, 0.888, 2.83], [-9.227, 3.552, 2.83], [-10.765, 0.888, 2.83], [-6.152, 3.552, 2.83], [-7.69, 0.888, 2.83], [-3.076, 3.552, 2.83], [-4.614, 0.888, 2.83], [-12.297, 3.55, 4.733], [-1.536, 0.892, 4.728], [-9.228, 3.551, 4.737], [-10.764, 0.886, 4.736], [-6.155, 3.552, 4.725], [-7.689, 0.891, 4.731], [-3.073, 3.557, 4.723], [-4.614, 0.887, 4.725], [-10.763, 4.439, 5.363], [-12.3, 1.774, 5.352], [-7.691, 4.444, 5.349], [-9.228, 1.774, 5.357], [-4.619, 4.435, 5.338], [-6.148, 1.777, 5.346], [-1.531, 4.442, 5.337], [-3.079, 1.783, 5.335], [-4.623, 4.431, 7.23], [-1.528, 4.439, 7.228], [-3.084, 1.789, 7.226], [-6.144, 1.777, 7.242], [-7.689, 4.448, 7.245], [-9.229, 1.778, 7.26], [-12.3, 1.774, 7.258], [-10.763, 4.445, 7.278], [-3.081, 5.329, 7.802], [-1.543, 2.663, 7.843], [-7.679, 2.67, 7.857], [-6.149, 5.332, 7.861], [-4.62, 2.665, 7.884], [-12.31, 5.33, 7.892], [-10.765, 2.665, 7.894], [-9.213, 5.331, 7.902], [-3.087, 5.324, 9.66], [-7.666, 2.668, 9.732], [-1.556, 2.656, 9.749], [-6.134, 0.006, 9.769], [-10.778, 2.672, 9.815], [-0.028, 0.009, 9.825], [-9.197, 5.332, 9.821], [-4.62, 2.658, 9.835], [-1.607, 4.423, 10.346], [-3.063, 1.732, 10.358], [-4.597, 4.472, 10.378], [-9.193, 1.816, 10.39], [-10.763, 4.457, 10.404], [-0.033, 1.808, 10.42], [-7.623, 4.409, 10.424], [-6.185, 1.76, 10.455], [-3.143, 5.315, 12.415], [-9.128, 0.045, 12.442], [-0.188, 5.307, 12.461], [-4.506, 2.647, 12.526], [-10.678, 2.657, 12.549], [-1.654, 2.665, 12.738], [-6.127, 5.315, 12.839], [-7.518, 2.656, 13.072], [-10.907, 0.024, 14.598], [-3.898, 0.009, 14.91], [-11.785, 2.686, 15.314], [-5.564, 2.675, 15.387], [-8.524, 3.996, 15.396], [-8.519, 1.353, 15.42], [-2.648, 2.667, 15.517], [-1.31, 0.011, 15.925], [-6.173, 0.006, 16.763], [-11.168, 0.019, 17.343], [-3.784, 3.991, 18.012], [-3.787, 1.323, 18.019], [-6.791, 2.673, 18.033], [-9.92, 2.689, 17.895], [-0.771, 2.68, 17.853], [-8.603, 0.017, 18.439], [-1.253, 0.022, 18.97], [-6.142, -0.012, 20.147]]}, "structure_relaxed_in_r2scan": {"lattice_angstrom": [[0.0, 5.327, 0.0], [-12.303, 0.0, 0.0], [4.377, 2.233, 35.416]], "species": ["Zr", "Zr", "Zr", "Zr", "Au", "Au", "Au", "Zr", "Zr", "Zr", "Zr", "Zr", "Zr", "Zr", "Zr", "C", "C", "C", "C", "C", "C", "C", "C", "Si", "Si", "Si", "Si", "Si", "Si", "Si", "Si", "C", "C", "C", "C", "C", "C", "C", "C", "Si", "Si", "Si", "Si", "Si", "Si", "Si", "Si", "C", "C", "C", "C", "C", "C", "C", "C", "Si", "Si", "Si", "Si", "Si", "Si", "Si", "Si", "C", "C", "C", "C", "C", "C", "C", "C", "Si", "Si", "Si", "Si", "Si", "Si", "Si", "Si", "C", "C", "C", "C", "C", "C", "C", "C", "Si", "Si", "Si", "Si", "Si", "Si", "Si", "Si", "C", "C", "C", "C", "C", "C", "C", "C", "Si", "Si", "Si", "Si", "Si", "Si", "Si", "Si", "C", "C", "C", "C", "C", "C", "C", "C", "Si", "Si", "Si", "Si", "Si", "Si", "Si", "Si", "C", "C", "C", "C", "C", "C", "C", "C", "Si", "Si", "Si", "Si", "Si", "Si", "Si", "Si", "C", "C", "C", "C", "C", "C", "C", "C", "Si", "Si", "Si", "Si", "Si", "Si", "Si", "Si", "Si", "Zr", "Zr", "Zr", "Zr", "Zr", "Zr", "Au", "Au", "Zr", "Zr", "Zr", "Zr", "Zr", "Au", "Zr", "Au", "Zr", "Zr", "Zr", "Zr", "Au", "Zr", "Zr", "Au", "Zr"], "cartesian_positions_angstrom": [[-3.622, 1.904, -14.92], [-3.381, 4.604, -15.102], [-0.278, 0.397, -14.926], [-6.418, 0.295, -14.869], [-9.435, 0.397, -14.858], [-7.782, 2.957, -14.611], [-1.119, 3.031, -14.28], [-6.093, 3.505, -12.264], [-10.791, 0.936, -12.203], [-9.222, 3.648, -12.21], [-7.736, 0.929, -12.19], [-1.561, 0.862, -12.167], [-4.667, 0.81, -12.152], [-3.09, 3.565, -12.098], [-12.253, 3.588, -12.012], [-7.697, 2.676, -10.427], [-6.166, 5.324, -10.418], [-4.625, 2.658, -10.404], [-9.226, 0.024, -10.403], [-3.085, 5.33, -10.384], [-1.543, 2.662, -10.375], [-10.756, 2.683, -10.381], [-12.298, 0.022, -10.378], [-6.164, 1.782, -9.783], [-7.691, 4.443, -9.783], [-9.227, 1.793, -9.768], [-4.636, 4.434, -9.767], [-3.084, 1.772, -9.756], [-10.746, 4.466, -9.751], [-1.547, 4.45, -9.749], [-12.302, 1.781, -9.745], [-6.158, 1.777, -7.885], [-7.694, 4.442, -7.884], [-4.62, 4.441, -7.876], [-9.227, 1.782, -7.874], [-3.082, 1.78, -7.868], [-10.764, 4.449, -7.865], [-1.54, 4.446, -7.865], [-12.304, 1.785, -7.861], [-7.692, 0.889, -7.25], [-6.158, 3.552, -7.25], [-4.622, 0.89, -7.247], [-9.226, 3.556, -7.244], [-3.082, 3.556, -7.243], [-1.542, 0.896, -7.239], [-10.763, 0.897, -7.238], [-12.303, 3.56, -7.239], [-12.304, 3.556, -5.346], [-1.54, 0.892, -5.346], [-9.228, 3.554, -5.349], [-10.766, 0.892, -5.345], [-6.154, 3.552, -5.352], [-7.691, 0.888, -5.352], [-3.078, 3.555, -5.348], [-4.617, 0.889, -5.351], [-10.765, 4.443, -4.724], [-12.304, 1.779, -4.723], [-7.69, 4.441, -4.726], [-9.227, 1.778, -4.725], [-4.617, 4.441, -4.726], [-6.154, 1.777, -4.726], [-1.54, 4.442, -4.724], [-3.079, 1.778, -4.725], [-10.765, 4.44, -2.836], [-12.303, 1.776, -2.836], [-7.69, 4.44, -2.836], [-9.227, 1.776, -2.836], [-4.614, 4.44, -2.836], [-6.152, 1.776, -2.836], [-1.538, 4.44, -2.836], [-3.076, 1.776, -2.836], [-9.227, 5.327, -2.205], [-10.765, 2.664, -2.205], [-6.152, 5.327, -2.205], [-7.69, 2.664, -2.205], [-3.076, 5.327, -2.205], [-4.614, 2.664, -2.205], [0.0, 0.0, -2.205], [-1.538, 2.664, -2.205], [-9.227, 5.327, -0.312], [-10.765, 2.664, -0.312], [-6.152, 5.327, -0.312], [-7.69, 2.664, -0.312], [-3.076, 5.327, -0.312], [-4.614, 2.664, -0.312], [0.0, 0.0, -0.312], [-1.538, 2.664, -0.312], [-10.765, 4.44, 0.312], [-12.303, 1.776, 0.312], [-7.69, 4.44, 0.312], [-9.227, 1.776, 0.312], [-4.614, 4.44, 0.312], [-6.152, 1.776, 0.312], [-1.538, 4.44, 0.312], [-3.076, 1.776, 0.312], [-10.765, 4.44, 2.199], [-12.303, 1.776, 2.199], [-7.69, 4.44, 2.199], [-9.227, 1.776, 2.199], [-4.614, 4.44, 2.199], [-6.152, 1.776, 2.199], [-1.538, 4.44, 2.199], [-3.076, 1.776, 2.199], [-12.303, 3.552, 2.83], [-1.538, 0.888, 2.83], [-9.227, 3.552, 2.83], [-10.765, 0.888, 2.83], [-6.152, 3.552, 2.83], [-7.69, 0.888, 2.83], [-3.076, 3.552, 2.83], [-4.614, 0.888, 2.83], [-12.296, 3.551, 4.728], [-1.536, 0.892, 4.725], [-9.23, 3.552, 4.73], [-10.763, 0.886, 4.729], [-6.156, 3.552, 4.716], [-7.69, 0.892, 4.724], [-3.072, 3.554, 4.716], [-4.614, 0.885, 4.718], [-10.762, 4.442, 5.369], [-12.297, 1.774, 5.355], [-7.693, 4.443, 5.348], [-9.228, 1.776, 5.361], [-4.617, 4.431, 5.336], [-6.147, 1.779, 5.343], [-1.53, 4.441, 5.34], [-3.081, 1.781, 5.339], [-4.617, 4.425, 7.216], [-1.529, 4.441, 7.223], [-3.086, 1.782, 7.222], [-6.141, 1.78, 7.225], [-7.689, 4.445, 7.229], [-9.226, 1.777, 7.256], [-12.297, 1.775, 7.252], [-10.762, 4.449, 7.277], [-3.083, 5.323, 7.814], [-1.545, 2.66, 7.838], [-7.674, 2.669, 7.862], [-6.145, 5.33, 7.838], [-4.62, 2.662, 7.895], [-12.311, 5.332, 7.903], [-10.76, 2.67, 7.897], [-9.207, 5.33, 7.91], [-3.09, 5.318, 9.666], [-7.658, 2.667, 9.728], [-1.556, 2.656, 9.717], [-6.135, 0.0, 9.702], [-10.765, 2.685, 9.804], [-0.034, 0.016, 9.824], [-9.185, 5.338, 9.817], [-4.623, 2.655, 9.84], [-1.613, 4.404, 10.36], [-3.05, 1.735, 10.37], [-4.622, 4.488, 10.396], [-9.18, 1.824, 10.398], [-10.755, 4.472, 10.434], [-0.033, 1.827, 10.435], [-7.594, 4.403, 10.44], [-6.197, 1.724, 10.466], [-3.103, 5.397, 12.47], [-9.087, 0.066, 12.442], [-0.198, 5.328, 12.436], [-4.508, 2.661, 12.517], [-10.689, 2.667, 12.533], [-1.686, 2.676, 12.789], [-6.1, 5.353, 12.968], [-7.521, 2.678, 13.074], [-10.933, -0.04, 14.58], [-3.883, -0.009, 14.957], [-11.79, 2.619, 15.319], [-5.558, 2.66, 15.373], [-8.548, 3.99, 15.405], [-8.597, 1.356, 15.463], [-2.654, 2.648, 15.53], [-1.302, -0.03, 15.905], [-6.198, -0.007, 16.68], [-11.15, -0.044, 17.362], [-3.799, 3.978, 18.053], [-3.843, 1.3, 18.026], [-6.821, 2.659, 18.006], [-9.921, 2.654, 17.889], [-0.787, 2.648, 17.859], [-8.537, -0.016, 18.403], [-1.3, 0.005, 18.917], [-6.222, -0.035, 20.275]]}}], "notes_on_the_results": {"notes": ["the chemical potentials given are in the middle of the range that the two crystals allow; the search could add or remove atoms at those, as if from a reservoir, and the interface energy includes what that gained; had the two crystals been their only source, with pure elements left over, the same cells would give about 1.0 J/m², or less if those elements reacted in turn"]}, "run_times": ["structure search with the learned potential PET-MAD, 2 runs (147 to 185 atoms): 705 to 1,005 s each on 16 vCPUs (AMD EPYC).", "r²SCAN relaxation in our DFT code (185 atoms): 531 s on 16 vCPUs (AMD EPYC).", "r²SCAN single point in our DFT code (185 atoms): 439 s on 16 vCPUs (AMD EPYC)."]}